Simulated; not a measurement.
{"formula": "Sc4SiS3", "space_group": "I4/mmm", "property": "relaxed structure and formation energy", "method": {"name": "r²SCAN", "program": "dft", "known_error": "On compounds other than oxides and halides in our tests, it missed measured formation enthalpies by 0.06 eV per atom and volumes by 1.6% on average. Its competing phases and elements may have used any of our builds. Put on one zero, their energies agreed within 0.13 meV per atom in nine of ten, but about one magnetic run in fifty ended in another state."}, "notes": ["A learned potential took the relaxation's first steps, and DFT finished it. No distortion of lower symmetry was looked for, except any that an order of spins or orbitals brings, so the crystal may be unstable against one.", "The hull is built from a list of measured and predicted phases of these elements, in the same method. Most of those were relaxed by a learned potential and then loosely by DFT, which in a few left the potential's cell as it was.", "In our tests the cohesive energies of 22 transition metals missed by 0.4 eV per atom on average, and a compound carries its elements' errors in proportion.", "The states at the Fermi level are averaged over about 0.1 eV.", "A label such as Sc1 counts that element's sites, in the structure's order.", "The formation energy is relative to hcp Sc (ferromagnetic in r²SCAN, unlike the real metal; the moments lower that metal by about 40 meV per Sc atom), diamond Si and orthorhombic S₈.", "Our list of phases has no other structure of this formula, so none was compared."], "values": {"formation_energy_eV_per_atom": -1.817, "energy_above_hull_meV_per_atom": 0, "cohesive_energy_eV_per_atom": 5.52, "band_gap_eV": 0.0, "states_at_fermi_level_per_eV_per_atom": 0.37, "unenhanced_sommerfeld_coefficient_mJ_per_K2_per_mol_of_atoms": 0.87, "density_g_per_cm3": 3.43, "volume_Å3_per_atom": 18.42, "magnetic_order": "none", "dimensions_of_bonding": 3, "is_polar": false, "nearest_neighbours_Å": {"Sc–Si": 2.61, "Sc–S": 2.64}, "neighbours": {"Sc1": "2 Si at 2.64 Å and 4 S (2 at 2.64 and 2 at 2.65 Å)", "Sc2": "1 Si at 2.61 Å and 5 S (4 at 2.64 and 1 at 2.69 Å)", "Si": "6 Sc (2 at 2.61 and 4 at 2.64 Å) [octahedron]", "S1": "6 Sc (4 at 2.64 and 2 at 2.69 Å)", "S2": "6 Sc (4 at 2.64 and 2 at 2.65 Å)"}, "shortest_distances_of_other_pairs_Å": {"Sc–Sc": 3.71}, "lowest_mixture_of_other_formulas": [{"formula": "Sc5SiS4", "space_group": "I4/m", "share_of_atoms": 0.938, "formation_energy_eV_per_atom": -1.876, "structure_is_from": "Alexandria"}, {"formula": "ScSi", "space_group": "Cmcm", "share_of_atoms": 0.062, "formation_energy_eV_per_atom": -0.87, "structure_is_from": "the Materials Project"}], "energy_above_that_mixture_meV_per_atom": -4}, "structure": {"cell": {"a": 5.274, "c": 10.594}, "sites": [["Sc", "4c", 0, 0.5, 0], ["Sc", "4e", 0, 0, 0.2463], ["Si", "2a", 0, 0, 0], ["S", "2b", 0, 0, 0.5], ["S", "4d", 0, 0.5, 0.25]], "relaxed_in": "r²SCAN", "before_relaxation": {"source": "a calculated one from the Alexandria database", "space_group": "I4/mmm", "cell": {"a": 5.28, "c": 10.596}, "sites": [["Sc", "4c", 0, 0.5, 0], ["Sc", "4e", 0, 0, 0.2473], ["Si", "2a", 0, 0, 0], ["S", "2b", 0, 0, 0.5], ["S", "4d", 0, 0.5, 0.25]]}}, "notes_on_the_results": {"notes": ["Through its 4 S, Sc1 shares edges with 4 Sc, and corners with 12 Sc (Sc–S–Sc 89 to 180°). Through its 5 S, Sc2 shares edges with 8 Sc, and corners with 9 Sc (Sc–S–Sc 89 to 180°). That count leaves out Si.", "The relaxed crystal is itself among the listed phases, one built by analogy with a form of Y₄SiS₃.", "No lower state came from starting with parallel or opposed spins."]}, "run_times": {"relaxation_and_ground_state": ["The learned potential PET-MAD, first guess at the structure, which DFT may not use (8 atoms): 14 s on 4 vCPUs (AMD EPYC).", "r²SCAN single point, 12 runs: from 4 s (8 atoms, 245 k-points, light settings) to 29 s (16 atoms, 128 k-points, spin-polarised, light settings) on 4 vCPUs, summing to 2.5 min.", "r²SCAN relaxation, 2 runs (8 atoms): 10 s (245 k-points, 5 steps) and 15 s (600 k-points, 4 steps) on 4 vCPUs (Intel Xeon 6975P-C).", "r²SCAN single point with band energies (8 atoms, 288 k-points, bands at 153 k-points): 14 s on 4 vCPUs (Intel Xeon 6975P-C).", "Together these used 13 vCPU-minutes."]}}